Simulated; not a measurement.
{"formula": "MgAl2O4", "space_group": "Fd-3m", "property": "a dopant's or impurity's charge states, levels and formation energy", "of": {"defect": "Mo on Al's site"}, "series": ["Guests on Al's site in MgAl2O4 (Fd-3m)", "Mo on Al's site in different crystals"], "results": {"r²SCAN": {"method": {"name": "r²SCAN supercell at one k-point, searched from several starting structures in PBEsol, corrected for its size, and set against HSE06's band edges, with the energies of the states that are stable or nearly so from a larger supercell of 182 atoms", "program": "VASP 6.6.1 for the supercells and the alignment of the band edges, and our DFT code for the host's permittivities, gap in HSE06 and competing phases, with our own scripts for the search, the relaxations and the size correction", "known_error": "As it's run here, against 33 measured levels of 4d and 5d metals on a site (21 in Si or Ge), this method was 0.18 eV off on average, or 14% of the gap (35% at worst), and mostly too high, where guessing mid-gap is 26% off. Any that it didn't find in the gap (5) count as at its edge. That passed our mark. The tests of the method as it's run here weren't blind: the calculation, and our rules for which values count, were refined after results on those cases had been seen, though nothing was fitted to them. Formation energies were checked only for 8 interstitial 3d metals in Si, and were 0.43 eV (16%) from measured ones on average, and mostly too low.", "formation_energies": "They are VASP's, all lowered by 0.12 eV, which is our DFT code's difference from it on single points at a charge of 0, each with its own elements. That is because VASP's PAW files here are lighter."}, "values": {"host_band_gap_in_HSE06_eV": 7.18, "stable_charges": [3, 2, 1, 0, -1], "transition_levels": [{"charges": "+3/+2", "above_valence_band_eV": 1.28, "below_conduction_band_eV": 5.9}, {"charges": "+2/+1", "above_valence_band_eV": 2.23, "below_conduction_band_eV": 4.95}, {"charges": "+1/0", "above_valence_band_eV": 3.38, "below_conduction_band_eV": 3.81}, {"charges": "0/-1", "above_valence_band_eV": 6.56, "below_conduction_band_eV": 0.62}], "formation_energy_with_fermi_level_at_valence_band_top_eV": {"+3": -5.57, "+2": -4.29, "+1": -2.06, "0": 1.32, "-1": 7.88, "-2": 15.2}, "formation_energy_with_fermi_level_in_mid_gap_eV": 1.32, "growth_for_these_energies": {"favours_the_defect": "most", "chemical_potentials_from_elements_at_0_K_eV": {"Mo": 0.0, "Al": -3.48}, "in_equilibrium_with": ["elemental Mo", "solid Mg₂Mo₃O₈ from our own calculations"]}, "unpaired_electrons": {"+3": 0, "+2": 1, "+1": 2, "0": 3, "-1": 2}}, "bader_charges": {"method": "Bader's partition of r²SCAN's density in our DFT code, on VASP's structures and spins, in units of e. They are usually much smaller than formal charges.", "by_the_cell's_charge": {"+3": {"guest": 2.93, "atom_that_it_replaces": 2.59, "nearest_neighbours": [{"element": "O", "count": 6, "mean_charge": -1.4, "in_the_perfect_crystal": -1.73}]}, "+2": {"guest": 2.65, "atom_that_it_replaces": 2.59, "nearest_neighbours": [{"element": "O", "count": 6, "mean_charge": -1.48, "in_the_perfect_crystal": -1.73}]}, "+1": {"guest": 2.28, "atom_that_it_replaces": 2.59, "nearest_neighbours": [{"element": "O", "count": 6, "mean_charge": -1.55, "in_the_perfect_crystal": -1.73}]}, "0": {"guest": 1.84, "atom_that_it_replaces": 2.59, "nearest_neighbours": [{"element": "O", "count": 6, "mean_charge": -1.61, "in_the_perfect_crystal": -1.73}]}, "−1": {"guest": 1.29, "atom_that_it_replaces": 2.59, "nearest_neighbours": [{"element": "O", "count": 6, "mean_charge": -1.66, "in_the_perfect_crystal": -1.73}]}}}, "second_code": {"method": "Our DFT code repeated the stable states in r²SCAN as single points on VASP's structures and spins, with its own PAW files and its own energies of the elements. It then searched each for a lower electronic state, with the spin free and the atoms held. The structures, the band edges, any change in a larger supercell and any hydrogen-like estimate are taken from the first calculation, so those aren't checked.", "levels_above_valence_band": {"(+3/+2)": {"VASP_eV": 1.28, "dft_eV": 1.32, "difference_as_percent_of_the_gap": 0.5}, "(+2/+1)": {"VASP_eV": 2.23, "dft_eV": 2.26, "difference_as_percent_of_the_gap": 0.4}, "(+1/0)": {"VASP_eV": 3.38, "dft_eV": 3.38, "difference_as_percent_of_the_gap": 0.1}, "(0/−1)": {"VASP_eV": 6.56, "dft_eV": 6.56, "difference_as_percent_of_the_gap": -0.1}}, "formation_energy_from_the_elements_in_mid_gap": {"VASP_eV": 4.91, "dft_eV": 4.79, "difference_as_percent": -2.4}, "search_by_charge": {"+3": "It found no state more than 0.05 eV lower.", "+2": "It found no state more than 0.05 eV lower.", "+1": "It found no state more than 0.05 eV lower.", "0": "It found no state more than 0.05 eV lower.", "−1": "It found no state more than 0.05 eV lower."}}, "g0w0": {"method": "Our DFT code ran G₀W₀ from r²SCAN, without spin–orbit coupling, on the host's own cell, with a k-mesh of 3×3×3, and on the defect's closed shells, with the supercell's 84 sites and one k-point. A closed shell's quasiparticle gives the level with the atoms held, and our own code corrects that for the cell's size, taking its charge as a point. VASP's energy of the relaxation that follows is added where an electron leaves, and subtracted where one arrives. A level that takes several electrons at once is the mean of its steps. These levels weren't converged in the cell's size or checked against measurements, and a d or f level can depend strongly on the functional from which G₀W₀ starts.", "host's_gap_eV": 8.76, "levels": {"(+3/+2)": {"r²SCAN's_level_as_percent_of_HSE06's_gap": 18, "G₀W₀'s_level_above_its_valence_band_eV": 1.74, "as_percent_of_its_gap": 20, "steps": [{"from_charge": 3, "to_charge": 2, "G₀W₀'s_level_with_the_atoms_held_eV": 2.67, "r²SCAN's_relaxation_energy_eV": 1.08, "change_in_a_larger_supercell_eV": 0.15}]}}}}, "HSE06": {"method": {"name": "HSE06 supercell at one k-point, with the atoms relaxed from where r²SCAN left them after a search in PBEsol, and corrected for its size, with r²SCAN's changes of energy in a larger supercell of 182 atoms", "program": "Our DFT code, after the semilocal runs in VASP 6.6.1, with our own scripts for the search, the relaxations and the size correction", "known_error": "As it's run here, against 33 measured levels of 4d and 5d metals on a site (21 in Si or Ge), this method was 0.12 eV off on average, or 10% of the gap (32% at worst), and mostly too high, where guessing mid-gap is 26% off. Any that it didn't find in the gap (6) count as at its edge. That passed our mark. The tests of the method as it's run here weren't blind: the calculation, and our rules for which values count, were refined after results on those cases had been seen, though nothing was fitted to them."}, "values": {"host_band_gap_eV": 7.18, "stable_charges": [3, 2, 1, 0, -1], "transition_levels": [{"charges": "+3/+2", "above_valence_band_eV": 0.98, "below_conduction_band_eV": 6.2}, {"charges": "+2/+1", "above_valence_band_eV": 2.03, "below_conduction_band_eV": 5.15}, {"charges": "+1/0", "above_valence_band_eV": 3.26, "below_conduction_band_eV": 3.93}, {"charges": "0/-1", "above_valence_band_eV": 6.43, "below_conduction_band_eV": 0.75}], "capture_of_a_carrier": {"charge_before": 1, "captures": "electron", "zero_phonon_line_eV": 3.93, "relaxation_energy_eV": 1.11, "mean_phonon_energy_meV": 90, "huang_rhys_factor": 12.3, "classical_barrier_to_nonradiative_capture_eV": 1.79, "emission_peak_if_radiative_eV": 2.82, "emission_width_at_300_K_eV": 0.77}}}, "DD-RSH-CAM": {"method": {"name": "DD-RSH-CAM supercell at one k-point, with the atoms relaxed from where r²SCAN left them after a search in PBEsol, and corrected for its size, with r²SCAN's changes of energy in a larger supercell of 182 atoms", "program": "Our DFT code, after the semilocal runs in VASP 6.6.1, with our own scripts for the search, the relaxations and the size correction", "known_error": "As it's run here, against 31 measured levels of 4d and 5d metals on a site (21 in Si or Ge), this method was 0.17 eV off on average, or 13% of the gap (32% at worst), and mostly too high, where guessing mid-gap is 25% off. Any that it didn't find in the gap (6) count as at its edge. That passed our mark. It gave no value for 2 more. The tests of the method as it's run here weren't blind: the calculation, and our rules for which values count, were refined after results on those cases had been seen, though nothing was fitted to them."}, "values": {"host_band_gap_eV": 9.23, "stable_charges": [3, 2, 1, 0, -1, -2], "transition_levels": [{"charges": "+3/+2", "above_valence_band_eV": 1.94, "below_conduction_band_eV": 7.29}, {"charges": "+2/+1", "above_valence_band_eV": 3.08, "below_conduction_band_eV": 6.15}, {"charges": "+1/0", "above_valence_band_eV": 4.39, "below_conduction_band_eV": 4.84}, {"charges": "0/-1", "above_valence_band_eV": 8.01, "below_conduction_band_eV": 1.23}, {"charges": "-1/-2", "above_valence_band_eV": 9.0, "below_conduction_band_eV": 0.24}], "capture_of_a_carrier": {"charge_before": 1, "captures": "electron", "zero_phonon_line_eV": 4.84, "relaxation_energy_eV": 1.2, "mean_phonon_energy_meV": 92, "huang_rhys_factor": 13.0, "classical_barrier_to_nonradiative_capture_eV": 2.77, "emission_peak_if_radiative_eV": 3.64, "emission_width_at_300_K_eV": 0.8}}}}, "formation_energy_from_the_elements_in_mid_gap": {"about": "The guest comes from its element at 0 K, and any atom that it replaces returns to its own, so no compound limits their chemical potentials. The Fermi level is in the middle of HSE06's gap, and each method has its own lowest charge there. The elements have r²SCAN's structures and magnetic orders in each method, but for weak moments and moves worth under 0.05 eV, and any change that r²SCAN found in a larger supercell is added in each. Unless it's noted otherwise, the r²SCAN and rev-vdW-DF2 values are VASP's, shifted by our DFT code's difference from it on single points in r²SCAN. The HSE06 value comes from the same code and supercells as its levels, with no dispersion forces. The rev-vdW-DF2 value comes from single points in VASP on r²SCAN's structures and spins, at each charge within 0.5 eV of the lowest in r²SCAN. HSE06's and rev-vdW-DF2's formation energies haven't been checked against measurements. The charge in mid-gap is 0 in r²SCAN, 0 in HSE06, +1 in rev-vdW-DF2. HSE06's value rests on elemental Mo, and a hybrid is poorly suited to a metal with partly filled d bands.", "r²SCAN": {"program": "VASP, shifted towards our DFT code", "charge": 0, "energy_eV": 4.79}, "HSE06": {"program": "our DFT code", "charge": 0, "energy_eV": 4.47, "by_charge_with_fermi_level_at_valence_band_top_eV": {"+3": -1.8, "+2": -0.81, "+1": 1.22, "0": 4.47, "−1": 10.9}}, "rev-vdW-DF2": {"program": "VASP, shifted towards our DFT code", "charge": 1, "energy_eV": 5.29}, "agreement": {"on_the_sign": "they agree", "spread_eV": 0.82, "spread_as_percent_of_the_mean_size": 17}}, "explaining_quantities": {"about": "These are for the first supercell, and the charges that came out stable, except those whose energy is only an estimate. Each functional relaxes from the last one's structure, and stops once it's predicted to gain under 8 meV more (16 in r²SCAN, after its first step), so distances may be a few hundredths of an Å off its own minimum, or still the last one's. One k-point can split bonds that should be equal, by as much as 6% for a soft centre in a narrow gap, and so a splitting of that size doesn't show a real distortion. A guest's move off its site may be false too. Orbitals are Kohn–Sham ones at the supercell's one k-point, which misses the band edges, and count from that functional's own valence-band top with no correction for the cell's charge, so they aren't transition levels. The nearest atoms needn't all be bonded.", "host_band_edges_on_r²SCAN's_structure_with_the_mean_potentials_aligned": {"r²SCAN": {"valence_band_top_eV": 0.0, "conduction_band_bottom_eV": 6.2}, "HSE06": {"valence_band_top_eV": -0.86, "conduction_band_bottom_eV": 6.32}}, "host_static_permittivity_in_r²SCAN_principal_values": [8.0, 8.0, 8.0], "r²SCAN": {"moments_and_shares": "within VASP's atomic spheres", "nearest_atoms_of_the_replaced_atom_Å": {"O": [1.92, 1.92, 1.92, 1.92, 1.92, 1.92]}, "by_charge": {"+3": {"no_atom_moved_in_this_functional": true, "nearest_atoms_Å": {"O": [1.91, 1.91, 1.91, 1.91, 1.91, 1.91]}, "guest_off_its_site_Å": 0.0, "largest_move_of_a_host_atom_Å": 0.12, "the_cell's_moment_μB": 0, "highest_filled_orbital": {"eV": -0.15, "percent_on_the_guest": 0}, "lowest_empty_orbital": {"eV": 1.58, "percent_on_the_guest": 74}}, "+2": {"no_atom_moved_in_this_functional": true, "nearest_atoms_Å": {"O": [1.94, 1.94, 1.95, 1.95, 1.98, 1.98]}, "guest_off_its_site_Å": 0.0, "largest_move_of_a_host_atom_Å": 0.1, "the_cell's_moment_μB": 1, "moment_on_the_guest_μB": 0.85, "highest_filled_orbital": {"eV": 1.37, "percent_on_the_guest": 73}, "lowest_empty_orbital": {"eV": 2.03, "percent_on_the_guest": 77}}, "+1": {"nearest_atoms_Å": {"O": [2.02, 2.02, 2.02, 2.02, 2.04, 2.04]}, "guest_off_its_site_Å": 0.0, "largest_move_of_a_host_atom_Å": 0.14, "the_cell's_moment_μB": 2, "moment_on_the_guest_μB": 1.72, "highest_filled_orbital": {"eV": 1.99, "percent_on_the_guest": 78}, "lowest_empty_orbital": {"eV": 2.62, "percent_on_the_guest": 78}}, "0": {"nearest_atoms_Å": {"O": [2.1, 2.1, 2.1, 2.1, 2.11, 2.11]}, "guest_off_its_site_Å": 0.0, "largest_move_of_a_host_atom_Å": 0.21, "the_cell's_moment_μB": 3, "moment_on_the_guest_μB": 2.54, "highest_filled_orbital": {"eV": 2.77, "percent_on_the_guest": 79}, "lowest_empty_orbital": {"eV": 5.61, "percent_on_the_guest": 84}}, "-1": {"nearest_atoms_Å": {"O": [2.13, 2.13, 2.19, 2.19, 2.21, 2.21]}, "guest_off_its_site_Å": 0.0, "largest_move_of_a_host_atom_Å": 0.32, "the_cell's_moment_μB": 2, "moment_on_the_guest_μB": 1.71, "highest_filled_orbital": {"eV": 5.2, "percent_on_the_guest": 85}, "lowest_empty_orbital": {"eV": 6.16, "percent_on_the_guest": 86}}}}, "HSE06": {"moments_and_shares": "Hirshfeld's and Voronoi's, in our DFT code", "nearest_atoms_of_the_replaced_atom_Å": {"O": [1.92, 1.92, 1.92, 1.92, 1.92, 1.92]}, "by_charge": {"+3": {"nearest_atoms_Å": {"O": [1.89, 1.9, 1.9, 1.9, 1.9, 1.9]}, "guest_off_its_site_Å": 0.0, "largest_move_of_a_host_atom_Å": 0.12, "the_cell's_moment_μB": 0, "highest_filled_orbital": {"eV": -0.16, "percent_on_the_guest": 0}, "lowest_empty_orbital": {"eV": 2.85, "percent_on_the_guest": 60}}, "+2": {"nearest_atoms_Å": {"O": [1.9, 1.9, 1.98, 1.98, 1.99, 1.99]}, "guest_off_its_site_Å": 0.0, "largest_move_of_a_host_atom_Å": 0.12, "the_cell's_moment_μB": 1, "moment_on_the_guest_μB": 0.79, "highest_filled_orbital": {"eV": 1.08, "percent_on_the_guest": 58}, "lowest_empty_orbital": {"eV": 3.39, "percent_on_the_guest": 64}}, "+1": {"nearest_atoms_Å": {"O": [2.0, 2.01, 2.01, 2.0, 2.03, 2.03]}, "guest_off_its_site_Å": 0.0, "largest_move_of_a_host_atom_Å": 0.12, "the_cell's_moment_μB": 2, "moment_on_the_guest_μB": 1.59, "highest_filled_orbital": {"eV": 1.94, "percent_on_the_guest": 64}, "lowest_empty_orbital": {"eV": 4.11, "percent_on_the_guest": 65}}, "0": {"nearest_atoms_Å": {"O": [2.08, 2.08, 2.08, 2.08, 2.08, 2.08]}, "guest_off_its_site_Å": 0.0, "largest_move_of_a_host_atom_Å": 0.18, "the_cell's_moment_μB": 3, "moment_on_the_guest_μB": 2.38, "highest_filled_orbital": {"eV": 2.93, "percent_on_the_guest": 66}, "lowest_empty_orbital": {"eV": 6.99, "percent_on_the_guest": 60}}, "-1": {"nearest_atoms_Å": {"O": [2.12, 2.12, 2.17, 2.17, 2.18, 2.18]}, "guest_off_its_site_Å": 0.0, "largest_move_of_a_host_atom_Å": 0.29, "the_cell's_moment_μB": 2, "moment_on_the_guest_μB": 1.61, "highest_filled_orbital": {"eV": 5.49, "percent_on_the_guest": 67}, "lowest_empty_orbital": {"eV": 7.69, "percent_on_the_guest": 56}}}}, "DD-RSH-CAM": {"moments_and_shares": "Hirshfeld's and Voronoi's, in our DFT code", "nearest_atoms_of_the_replaced_atom_Å": {"O": [1.91, 1.91, 1.91, 1.91, 1.91, 1.91]}, "by_charge": {"+3": {"nearest_atoms_Å": {"O": [1.88, 1.88, 1.88, 1.88, 1.89, 1.89]}, "guest_off_its_site_Å": 0.0, "largest_move_of_a_host_atom_Å": 0.13, "the_cell's_moment_μB": 0, "highest_filled_orbital": {"eV": -0.18, "percent_on_the_guest": 0}, "lowest_empty_orbital": {"eV": 5.08, "percent_on_the_guest": 62}}, "+2": {"nearest_atoms_Å": {"O": [1.88, 1.88, 1.97, 1.97, 1.98, 1.98]}, "guest_off_its_site_Å": 0.0, "largest_move_of_a_host_atom_Å": 0.12, "the_cell's_moment_μB": 1, "moment_on_the_guest_μB": 0.81, "highest_filled_orbital": {"eV": 0.85, "percent_on_the_guest": 54}, "lowest_empty_orbital": {"eV": 5.75, "percent_on_the_guest": 64}}, "+1": {"nearest_atoms_Å": {"O": [2.0, 2.0, 2.0, 2.0, 2.02, 2.02]}, "guest_off_its_site_Å": 0.0, "largest_move_of_a_host_atom_Å": 0.12, "the_cell's_moment_μB": 2, "moment_on_the_guest_μB": 1.63, "highest_filled_orbital": {"eV": 1.72, "percent_on_the_guest": 62}, "lowest_empty_orbital": {"eV": 6.49, "percent_on_the_guest": 66}}, "0": {"nearest_atoms_Å": {"O": [2.08, 2.08, 2.08, 2.08, 2.08, 2.08]}, "guest_off_its_site_Å": 0.0, "largest_move_of_a_host_atom_Å": 0.18, "the_cell's_moment_μB": 3, "moment_on_the_guest_μB": 2.43, "highest_filled_orbital": {"eV": 2.83, "percent_on_the_guest": 66}, "lowest_empty_orbital": {"eV": 9.56, "percent_on_the_guest": 49}}, "-1": {"nearest_atoms_Å": {"O": [2.11, 2.11, 2.17, 2.17, 2.18, 2.18]}, "guest_off_its_site_Å": 0.0, "largest_move_of_a_host_atom_Å": 0.29, "the_cell's_moment_μB": 2, "moment_on_the_guest_μB": 1.64, "highest_filled_orbital": {"eV": 5.94, "percent_on_the_guest": 70}, "lowest_empty_orbital": {"eV": 10.06, "percent_on_the_guest": 17}}, "-2": {"nearest_atoms_Å": {"O": [2.2, 2.2, 2.21, 2.21, 2.27, 2.29]}, "guest_off_its_site_Å": 0.14, "largest_move_of_a_host_atom_Å": 0.51, "the_cell's_moment_μB": 1, "moment_on_the_guest_μB": 0.86, "highest_filled_orbital": {"eV": 6.43, "percent_on_the_guest": 60}, "lowest_empty_orbital": {"eV": 10.22, "percent_on_the_guest": 4}}}}}, "structure": {"host": {"relaxed_in": "r²SCAN", "relaxed_by": "our DFT code", "origin_choice": 2, "cell": {"a": 8.085}, "sites": [["Mg", "8a", 0.125, 0.125, 0.125], ["Al", "16d", 0.5, 0.5, 0.5], ["O", "32e", 0.2636, 0.2636, 0.2636]], "starting_structure": "a measured one from the Crystallography Open Database"}, "defect_in_r²SCAN": {"supercell_vectors_Å": [[-8.085, -4.042, 4.042], [-4.042, 4.042, 8.085], [-4.042, 8.085, -4.042]], "the_16_nearest_atoms_from_the_guest_by_charge_Å": {"+3": [["O", -0.07, -0.07, -1.9], ["O", -1.91, -0.08, -0.07], ["O", 0.08, 1.91, 0.09], ["O", 1.91, 0.08, 0.08], ["O", -0.08, -1.91, -0.08], ["O", 0.08, 0.08, 1.91], ["Al", -2.1, 0.01, -2.1], ["Al", 2.1, -0.01, 2.11], ["Al", 0.0, -2.11, -2.1], ["Al", 0.0, 2.1, 2.11], ["Al", 2.11, 2.1, 0.01], ["Al", -2.11, -2.11, 0.0], ["O", -1.87, -1.86, -1.86], ["O", 1.87, 1.86, 1.87], ["Mg", -1.06, 3.09, -1.06], ["Mg", 1.06, -3.09, 1.07]], "+2": [["O", -0.11, -0.11, -1.94], ["O", 0.11, 0.11, 1.94], ["O", 1.94, 0.11, 0.11], ["O", -1.94, -0.11, -0.11], ["O", 0.13, 1.98, 0.13], ["O", -0.13, -1.98, -0.13], ["Al", 0.01, 2.1, 2.08], ["Al", -0.01, -2.1, -2.08], ["Al", -2.08, -2.1, -0.01], ["Al", 2.08, 2.1, 0.01], ["Al", -2.1, -0.01, -2.09], ["Al", 2.09, 0.01, 2.09], ["O", -1.9, -1.89, -1.9], ["O", 1.9, 1.89, 1.9], ["Mg", -1.04, 3.07, -1.04], ["Mg", 1.04, -3.07, 1.04]], "+1": [["O", 2.01, 0.16, 0.14], ["O", -2.01, -0.16, -0.14], ["O", 0.14, 0.16, 2.01], ["O", -0.14, -0.16, -2.01], ["O", 0.16, 2.03, 0.16], ["O", -0.16, -2.03, -0.16], ["Al", 2.08, 0.02, 2.08], ["Al", -2.08, -0.02, -2.08], ["Al", 0.02, 2.09, 2.08], ["Al", 2.08, 2.09, 0.02], ["Al", -2.08, -2.09, -0.02], ["Al", -0.02, -2.09, -2.08], ["O", 1.93, 1.93, 1.93], ["O", -1.93, -1.93, -1.93], ["Mg", 1.03, -3.06, 1.03], ["Mg", -1.03, 3.06, -1.03]], "0": [["O", 2.09, 0.18, 0.18], ["O", -0.18, -0.18, -2.09], ["O", -2.09, -0.18, -0.18], ["O", 0.18, 0.18, 2.09], ["O", 0.18, 2.09, 0.18], ["O", -0.18, -2.09, -0.18], ["Al", 2.07, 0.04, 2.07], ["Al", -2.07, -0.04, -2.07], ["Al", 0.04, 2.07, 2.08], ["Al", 2.08, 2.08, 0.04], ["Al", -0.04, -2.08, -2.08], ["Al", -2.08, -2.08, -0.04], ["Mg", 1.01, 1.02, -3.04], ["Mg", -3.04, 1.02, 1.01], ["Mg", 3.04, -1.02, -1.01], ["Mg", -1.01, -1.02, 3.04]], "-1": [["O", -0.2, -0.2, -2.11], ["O", 0.2, 0.21, 2.11], ["O", -2.17, -0.25, -0.21], ["O", 2.17, 0.26, 0.21], ["O", -0.25, -2.18, -0.22], ["O", 0.25, 2.18, 0.21], ["Al", 2.07, 0.06, 2.06], ["Al", -2.07, -0.06, -2.06], ["Al", -0.05, -2.08, -2.07], ["Al", 0.05, 2.08, 2.07], ["Al", -2.1, -2.09, -0.06], ["Al", 2.09, 2.09, 0.06], ["Mg", 2.99, -1.0, -0.98], ["Mg", -2.99, 1.01, 0.98], ["Mg", 1.0, -3.0, 0.99], ["Mg", -1.0, 3.0, -0.99]]}}}, "notes": {"on all the methods": ["Charges from +3 to −3 were calculated, in a supercell of 84 atoms whose images lie 9.9 Å apart. There, at one mean-value k-point, away from Γ, VASP relaxed 55 defect structures with PBEsol, and then, with r²SCAN, the best at each charge that the defect held. A relaxation stops, often at its first step in the second functional, once it is predicted to gain under 4 meV more in the first or 8 meV in the second (16 after its first step), and that gain is counted. One that runs out of steps may have up to 50 meV left. The size correction (after Kumagai and Oba) uses a static permittivity of 8.0. Of the structures in PBEsol, 24 began from random distortions, at charges of +3, +2, +1, 0, −1 and −2. Where PBEsol left other forms near the best there, the lowest few were relaxed in r²SCAN too. Last, three in PBEsol began from the best structure of a nearby charge. That stage found no clearly lower state that is counted.", "Only the nearest neighbours are listed, so longer bonds may be left out.", "Every value leaves out spin–orbit coupling, which in r²SCAN hardly changes the host's gap.", "The host was relaxed with its symmetry kept. On a coarser k-mesh that both codes took, VASP's gap with the supercell's PAW files differs from our DFT code's in HSE06 by −0.018 eV (−0.3%), and in DD-RSH-CAM by −0.079 eV (−0.9%). The conduction-band bottom is set by our DFT code's gap, so depths below it from VASP's cells would change by as much against VASP's own.", "DD-RSH-CAM's share of exact exchange comes from the electronic permittivity in r²SCAN, and wasn't made self-consistent. Fitted to the screening in the random-phase approximation on r²SCAN's bands, its inverse range is 1.50 Å⁻¹.", "The search can still miss a lower structure. In 91 settled defects of a random sample, twelve further random starting structures at each charge that they held lowered the least energy at some Fermi level by over 0.1 eV in 11, in r²SCAN's first supercell. The median of those falls was 0.4 eV (17% of the gap), and the largest 1.9 eV. Counting unstable charges too, 27 of 424 states fell by over 0.1 eV. This record's values include no such further random structures.", "To scale any error here, 0.1 eV is 1.4% of this crystal's gap in HSE06. The tests and other runs of ours that the methods' notes cite mostly used earlier builds of the programs."], "on r²SCAN": ["Aligned by the mean electrostatic potential, HSE06's valence-band top lies 0.86 eV below r²SCAN's, and its conduction-band bottom 0.11 eV above r²SCAN's, whose gap is 6.20 eV with the supercell's settings. Unless it is said below, a deep level stays put while those edges move, so its depth changes by that edge's shift.", "With r²SCAN, VASP also relaxed the states that are stable or nearly so in a larger supercell, of 182 atoms whose images lie 12.8 Å apart, and corrected them likewise. That changed their energies by −0.29 eV at +3, −0.14 eV at +2, −0.06 eV at +1, −0.07 eV at 0, −0.13 eV at −1 and −0.23 eV at −2. The results include those changes, while the structures and the relaxation that follows a capture are the first cell's. Any other charge takes the change of the nearest one that was repeated. Counting from the valence-band top, the first cell alone gave (+3/+2) at 1.13 eV; (+2/+1) at 2.15 eV; (+1/0) at 3.39 eV; (0/−1) at 6.61 eV. A still larger cell might move (+3/+2) by up to as much again, either way.", "At a charge of +3, it has 6 O at 1.91 Å, where Al had 6 O at 1.92 Å. At a charge of +1, with two unpaired electrons and 92% of the atoms' spin on one Mo, it has 6 O at 2.03 Å, where Al had 6 O at 1.92 Å. At a charge of 0, with three unpaired electrons and 92% of the atoms' spin on one Mo, it has 6 O at 2.11 Å, where Al had 6 O at 1.92 Å. At a charge of −1, with two unpaired electrons and 93% of the atoms' spin on one Mo, it has 6 O at 2.13 to 2.21 Å, where Al had 6 O at 1.92 Å.", "Of that relaxation, 0.47 eV is the correction for the cell's size, mostly for the ions' polarisation beyond it. The motion and its forces are only those within the cell. By the forces that set off that motion, the phonons' mean energy is 89 meV, and so the Huang–Rhys factor is 11. That makes the band 0.70 eV wide at half its height in the cold, and 0.73 eV at 300 K. The two states' parabolas cross 1.9 eV up, which is the classical barrier to capture without light. Any error in HSE06's gap passes into these energies. Stiff modes rule the phonons' mean energy, so the Huang–Rhys factor is a lower bound. This isn't the light of a transition within Mo's own d or f shells, which wasn't calculated. In our tests of an earlier version of this method in GaN, emission peaks were 0.15 to 0.9 eV too low, or 4 to 26% of its gap.", "Where Mo has a partly filled d or f shell, its levels are less sure, since r²SCAN misplaces such a shell.", "With the Fermi level at the valence-band top, the formation energy is 23.34 eV at a charge of −3. By these runs that charge is never stable, and in a larger cell the defect may not keep it.", "O₂ is taken as no richer than at 1000 K and 1 bar, and all else is at 0 K. With the Fermi level less than 2.15 eV above the valence-band top its energy is below zero, so it would form until it had pushed the Fermi level back.", "The size correction reaches 2.9 eV in the first supercell, so the energy at a charge of +3 is less sure. HSE06 often makes so wide a gap too narrow, by a few tenths of an eV or, in the widest, by over 2 eV, so levels may lie further from one edge or both than is given, and one just inside the true gap may be missed. The edges' error also passes into the formation energies of charged states, and of those with a shallow or localised carrier.", "The chemical potentials rest on energies at 0 K in r²SCAN, by our DFT code, of the elements, the host and any competing phases, each relaxed within its symmetry and searched for lower magnetic states in small cells. Those phases were picked from lists of known and predicted crystals by earlier calculations and learned potentials' estimates, so one may have been missed. Unmeasured cells that seem to be only the host with a little of the guest weren't counted."], "on HSE06": ["Our DFT code then relaxed the perfect cell and seven of the defect's structures in HSE06, on the same lattice. The perfect cell's atoms hardly moved. The valence-band top and the gap of 7.18 eV are HSE06's by our DFT code for the crystal's own cell, whose atoms were relaxed likewise, but on a k-mesh and with its symmetry kept. That hardly changed the gap.", "At each structure's end our DFT code searched for a lower electronic state, with the net spin free. The atoms were held in that search, so it can miss a state that is lower only once they have moved. For the states that count it found none more than 0.03 eV lower.", "With r²SCAN, VASP also relaxed the states that are stable or nearly so in a larger supercell, of 182 atoms whose images lie 12.8 Å apart, and corrected them likewise. That changed their energies by −0.29 eV at +3, −0.14 eV at +2, −0.06 eV at +1, −0.07 eV at 0, −0.13 eV at −1 and −0.23 eV at −2. HSE06 wasn't run in that cell, and its energies at those charges are given the same changes. A still larger cell might move a level by up to as much again, either way. Any other charge takes the change of the nearest one that was repeated.", "As the Fermi level rises through the gap, the defect's charge goes from +3 to +2, then +1, then 0, then −1. (+3/+2) lies 0.98 eV above the valence-band top and 6.20 eV below the conduction-band bottom. (+2/+1) lies 2.03 eV above the valence-band top and 5.15 eV below the conduction-band bottom. (+1/0) lies 3.26 eV above the valence-band top and 3.93 eV below the conduction-band bottom. (0/−1) lies 6.43 eV above the valence-band top and 0.75 eV below the conduction-band bottom.", "Counting from the valence-band top, the study from r²SCAN's energies, in the same gap, has (+3/+2) at 1.28 eV; (+2/+1) at 2.23 eV; (+1/0) at 3.38 eV; (0/−1) at 6.56 eV.", "At a charge of +3, it has 6 O at 1.90 Å, where Al had 6 O at 1.92 Å. At a charge of +2, with one unpaired electron and 76% of the atoms' spin on one Mo, it has 6 O at 1.90 to 1.99 Å, where Al had 6 O at 1.92 Å. At a charge of +1, with two unpaired electrons and 80% of the atoms' spin on one Mo, it has 6 O at 2.01 Å, where Al had 6 O at 1.92 Å. At a charge of 0, with three unpaired electrons and 79% of the atoms' spin on one Mo, it has 6 O at 2.08 Å, where Al had 6 O at 1.92 Å. At a charge of −1, with two unpaired electrons and 81% of the atoms' spin on one Mo, it has 6 O at 2.12 to 2.18 Å, where Al had 6 O at 1.92 Å.", "The defect's own relaxation in HSE06 gained 0.03 eV at +3, 0.05 eV at +2, 0.03 eV at +1, 0.04 eV at 0, 0.03 eV at −1, 0.01 eV at −2 and 0.01 eV at −3.", "At a charge of +1 the defect can capture an electron from the conduction-band bottom, which frees 3.93 eV. The atoms then move, by 1.0 amu^½ Å in mass-weighted distance, and give 1.11 eV to phonons, so the emission peaks at 2.82 eV. Of that relaxation, 0.47 eV is the correction for the cell's size, mostly for the ions' polarisation beyond it. The motion and its forces are only those within the cell. By the forces that set off that motion, the phonons' mean energy is 90 meV, and so the Huang–Rhys factor is 12. That makes the band 0.74 eV wide at half its height in the cold, and 0.77 eV at 300 K. The two states' parabolas cross 1.8 eV up, which is the classical barrier to capture without light. Any error in HSE06's gap passes into these energies. Stiff modes rule the phonons' mean energy, so the Huang–Rhys factor is a lower bound. This isn't the light of a transition within Mo's own d or f shells, which wasn't calculated. This hybrid's light, as it's calculated here, wasn't checked against measurement.", "Where Mo has a partly filled d or f shell, its levels are less sure, since its starting structures and spins come from semilocal functionals, and a hybrid too can misplace such a shell.", "HSE06 often makes so wide a gap too narrow, by a few tenths of an eV or, in the widest, by over 2 eV, so levels may lie further from one edge or both than is given, and one just inside the true gap may be missed."], "on DD-RSH-CAM": ["Our DFT code then relaxed the perfect cell and seven of the defect's structures in DD-RSH-CAM, on the same lattice. The perfect cell's atoms moved by up to 0.01 Å, which gained 0.05 eV, and the defect's structures were given the same moves beforehand. The valence-band top and the gap of 9.24 eV are DD-RSH-CAM's by our DFT code for the crystal's own cell, whose atoms were relaxed likewise, but on a k-mesh and with its symmetry kept. That narrowed the gap by 0.02 eV. DD-RSH-CAM's share of exact exchange falls from 100% at short range to 34% at long range, which is the inverse of the crystal's electronic permittivity, and is half way between at 0.3 Å.", "At each structure's end our DFT code searched for a lower electronic state, with the net spin free. The atoms were held in that search, so it can miss a state that is lower only once they have moved. For the states that count it found none more than 0.03 eV lower.", "With r²SCAN, VASP also relaxed the states that are stable or nearly so in a larger supercell, of 182 atoms whose images lie 12.8 Å apart, and corrected them likewise. That changed their energies by −0.29 eV at +3, −0.14 eV at +2, −0.06 eV at +1, −0.07 eV at 0, −0.13 eV at −1 and −0.23 eV at −2. DD-RSH-CAM wasn't run in that cell, and its energies at those charges are given the same changes. A still larger cell might move a level by up to as much again, either way. Any other charge takes the change of the nearest one that was repeated.", "Counting from the valence-band top, the study from r²SCAN's energies, in HSE06's gap of 7.2 eV, has (+3/+2) at 1.28 eV; (+2/+1) at 2.23 eV; (+1/0) at 3.38 eV; (0/−1) at 6.56 eV.", "At a charge of +3, it has 6 O at 1.88 Å, where Al had 6 O at 1.91 Å. At a charge of +2, with one unpaired electron and 76% of the atoms' spin on one Mo, it has 6 O at 1.88 to 1.98 Å, where Al had 6 O at 1.91 Å. At a charge of +1, with two unpaired electrons and 82% of the atoms' spin on one Mo, it has 6 O at 2.00 Å, where Al had 6 O at 1.91 Å. At a charge of 0, with three unpaired electrons and 81% of the atoms' spin on one Mo, it has 6 O at 2.08 Å, where Al had 6 O at 1.91 Å. At a charge of −1, with two unpaired electrons and 82% of the atoms' spin on one Mo, it has 6 O at 2.11 to 2.18 Å, where Al had 6 O at 1.91 Å.", "The defect's own relaxation in DD-RSH-CAM gained 0.11 eV at +3, 0.09 eV at +2, 0.05 eV at +1, 0.04 eV at 0, 0.04 eV at −1, 0.04 eV at −2 and 0.02 eV at −3.", "At a charge of +1 the defect can capture an electron from the conduction-band bottom, which frees 4.84 eV. The atoms then move, by 1.0 amu^½ Å in mass-weighted distance, and give 1.20 eV to phonons, so the emission peaks at 3.64 eV. Of that relaxation, 0.48 eV is the correction for the cell's size, mostly for the ions' polarisation beyond it. The motion and its forces are only those within the cell. By the forces that set off that motion, the phonons' mean energy is 92 meV, and so the Huang–Rhys factor is 13. That makes the band 0.78 eV wide at half its height in the cold, and 0.80 eV at 300 K. The two states' parabolas cross 2.8 eV up, which is the classical barrier to capture without light. Any error in DD-RSH-CAM's gap passes into these energies. Stiff modes rule the phonons' mean energy, so the Huang–Rhys factor is a lower bound. This isn't the light of a transition within Mo's own d or f shells, which wasn't calculated. This hybrid's light, as it's calculated here, wasn't checked against measurement.", "Where Mo has a partly filled d or f shell, its levels are less sure, since its starting structures and spins come from semilocal functionals, and a hybrid too can misplace such a shell. That near the conduction-band bottom, and at so high a charge, (−1/−2) may not lie in the gap at all, given the error of the correction for the cell's size.", "In our tests on oxides of Zn, Cd or main-group metals, DD-RSH-CAM's gap was usually wider than the measured one, in nine of them by 0.7 eV on average. So this gap may be too wide, and levels may lie nearer one edge or both than is given."]}, "run_times": ["HSE06 single point, with a search for lower states, in our DFT code, 2 runs (84 atoms): 163 to 266 s each on 8 vCPUs (AMD EPYC).", "HSE06 relaxation, with a search for lower states, in our DFT code, 8 runs (84 atoms): 75 to 1,473 s each on 8 vCPUs (AMD EPYC, Intel Xeon).", "HSE06 band edges of the host in our DFT code (14 atoms): 12 s on 16 vCPUs (AMD EPYC).", "HSE06 relaxation of the host's own cell in our DFT code (14 atoms): 20 s on 8 vCPUs (AMD EPYC).", "HSE06 band edges of the host in our DFT code (14 atoms): 80 s on 8 vCPUs (Intel Xeon).", "DD-RSH-CAM single point, with a search for lower states, in our DFT code, 2 runs (84 atoms): 335 to 446 s each on 8 vCPUs (AMD EPYC).", "DD-RSH-CAM relaxation, with a search for lower states, in our DFT code, 8 runs (84 atoms): 305 to 1,938 s each on 8 vCPUs (AMD EPYC, Intel Xeon).", "DD-RSH-CAM band edges of the host in our DFT code (14 atoms): 18 s on 16 vCPUs (AMD EPYC).", "DD-RSH-CAM relaxation of the host's own cell in our DFT code (14 atoms): 108 s on 8 vCPUs (Intel Xeon).", "DD-RSH-CAM band edges of the host in our DFT code (14 atoms): 52 s on 8 vCPUs (AMD EPYC).", "HSE06 single point of a reference in our DFT code, 2 runs (1 atoms): 11 to 21 s each on 8 vCPUs (AMD EPYC).", "r²SCAN single point, with a search for lower states, in our DFT code, 6 runs (84 atoms): 34 to 137 s each on 8 vCPUs (AMD EPYC).", "r²SCAN single point of a reference in our DFT code, 2 runs (1 atoms): 3 to 4 s each on 8 vCPUs (AMD EPYC).", "G₀W₀ of the host in our DFT code (14 atoms): 7 s on 16 vCPUs (AMD EPYC).", "G₀W₀ of a doped supercell in our DFT code (84 atoms): 54 s on 16 vCPUs (Intel Xeon)."]}